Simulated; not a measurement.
{"formula": "CaGeSeO6", "space_group": "P312", "property": "Raman spectrum", "method": {"name": "harmonic modes at Γ, from force constants, Born charges and Raman tensors by perturbation theory in r²SCAN, with Placzek's formula for a powder's areas at 532 nm and 300 K, off resonance", "program": "The DFT code, with our own scripts for the modes, their symmetries and their areas", "known_error": "In our tests on 40 insulators, half of 110 measured Raman lines were met within 1.4%, and nine in ten within 7%; the line of largest area was the one that is measured strongest in 8 of 10 crystals (whose spectra we took from memory), and no efficiency was set against a measured one."}, "notes": ["Strongest means of largest area. Widths aren't calculated, and a narrow line may stand taller.", "Only a few kinds of bond are examined in naming a mode's motion, so it may also stretch others.", "Stability away from Γ wasn't calculated.", "The remaining notes are on the crystal's structure and ground state.", "The gap in r²SCAN is typically 20 to 30% too narrow, by our tests."], "values": {"lines_allowed_by_symmetry": 11, "strongest_line_cm-1": 730, "strongest_line_percent_of_area": 63, "strongest_line_efficiency_1e-9_per_cm_per_sr": 270, "total_efficiency_1e-9_per_cm_per_sr": 420, "lines": [{"frequency_cm-1": 193, "symmetry": "E", "area_percent_of_strongest": "<1", "kinetic_energy_and_motion": "Ca 84%"}, {"frequency_cm-1": 267, "symmetry": "E", "area_percent_of_strongest": 6, "kinetic_energy_and_motion": "O 96%"}, {"frequency_cm-1": 344, "symmetry": "E", "area_percent_of_strongest": 1, "kinetic_energy_and_motion": "O 64%, Ge 36%"}, {"frequency_cm-1": 380, "symmetry": "A1", "area_percent_of_strongest": 2, "kinetic_energy_and_motion": "O 100%"}, {"frequency_cm-1": 408, "symmetry": "E", "area_percent_of_strongest": 2, "kinetic_energy_and_motion": "Se 46%, O 28%, Ge 26%"}, {"frequency_cm-1": 509, "symmetry": "E", "area_percent_of_strongest": 6, "kinetic_energy_and_motion": "O 94%"}, {"frequency_cm-1": 526, "symmetry": "E", "area_percent_of_strongest": 2, "kinetic_energy_and_motion": "O 79%, Se 18%; stretches Se–O"}, {"frequency_cm-1": 594, "symmetry": "E", "area_percent_of_strongest": 6, "kinetic_energy_and_motion": "O 100%"}, {"frequency_cm-1": 686, "symmetry": "A1", "area_percent_of_strongest": 29, "kinetic_energy_and_motion": "O 100%"}, {"frequency_cm-1": 730, "symmetry": "A1", "area_percent_of_strongest": 100, "kinetic_energy_and_motion": "O 100%"}, {"frequency_cm-1": 740, "symmetry": "E", "area_percent_of_strongest": 4, "kinetic_energy_and_motion": "O 98%"}], "optical_modes_by_where_symmetry_allows_them": {"Raman": "3A1", "infrared": "5A2", "Raman and infrared": "8E"}, "mean_electronic_permittivity": 3.4}, "structure": {"cell": {"a": 4.871, "c": 5.08}, "sites": [["Ca", "1a", 0, 0, 0], ["Ge", "1d", "1/3", "2/3", 0.5], ["Se", "1f", "2/3", "1/3", 0.5], ["O", "6l", 0.3824, 0.0131, 0.7028]], "relaxed_in": "r²SCAN", "starting_structure": "a calculated one from the Open Quantum Materials Database"}, "ground_state": {"method": "r²SCAN", "program": "dft", "energy_above_hull_meV_per_atom": 84, "magnetic_order": "none"}, "notes_on_the_results": {"notes": ["In the vibration at 730 cm⁻¹, with the largest move of an atom taken as 0.1 Å, the first-order changes of length include +0.07 Å for Se–O (1.80 Å long), +0.06 Å for Ge–O (1.89 Å long) and −0.09 Å for Ca–O (2.37 Å long).", "Polar modes are given at their transverse frequencies, with only the Raman area that is scattered within about 15 cm⁻¹ of those. Their longitudinal and oblique waves scatter at other frequencies, up to 769 cm⁻¹, and are left out of the lines, the total and the shares."]}, "run_times": {"this_property": ["r²SCAN DFPT Γ-point phonons, permittivity and Born charges with their ground state (9 atoms, 5×5×5 k-mesh, further k-points of its own for the field's response): 27 s on 16 vCPUs (Intel Xeon).", "r²SCAN DFPT Raman tensors and χ⁽²⁾ with their ground state (9 atoms, 48 k-points, 4×4×4 k-mesh for the density and further k-points of its own for the field's response): 37 s on 16 vCPUs (Intel Xeon).", "Together these used 17 vCPU-minutes."]}}